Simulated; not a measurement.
{"material": "amorphous In₅₀Zn₃₀Si₁₃Al₇ oxide", "family": "amorphous oxide semiconductors", "design": {"base": "In", "second": "Si", "second_percent": 13, "third": "Zn", "third_percent": 30, "fourth": "Al", "fourth_percent": 7}, "nominal_atomic_percent": {"Al": 2.9, "In": 20.7, "O": 58.59, "Si": 5.38, "Zn": 12.42}, "method": "One cell of this glass, which learned potentials quenched from the melt and DFT then relaxed. One cell's values scatter about the glass's. Springs kept the hot anions from pairing. So fast a quench leaves more disorder than a real glass has, and the composition may really crystallise or unmix. VASP then calculated the cells in r²SCAN+rVV10 at one k-point, without spin. A cell counts as relaxed if no force is over 0.15 eV/Å. A learned potential proposes how the ions follow a strain or a field, and directions in which it slides are pinned. That can leave one cell's modulus a fifth too high. The moduli are Voigt's averages, an upper bound. Neighbours are counted within 1.32 times the cation's usual distance to its three nearest anions, and their means are over the cations. The mean bond length averages each kind of bond's median. The formation energy is from the elements' crystals and molecules, whose runs had their own cutoff and k-meshes, with no correction. The electrons' responses are plain r²SCAN's. ε∞ is from our DFT code, by perturbation theory on a 3×3×3 mesh, with the cells as VASP had relaxed them. The ions' part of κ is VASP's, with Born charges from a finite field at one k-point. The spectrum is VASP's, of independent electrons on a 3×3×3 mesh, with the empty bands raised by HSE06's shift. Tauc's line is fitted where α is 30,000 to 200,000 per cm, and no gap is given where it ends well below the cells' lowest transitions. The index is at 633 nm, from our DFT code's ε∞, with that spectrum's dispersion.", "check_against_measurements": {"summary": "Against measurements on dense films and bulk glasses of oxides and oxynitrides, this method's mean error, and its root-mean-square error in a change, were: density 1% low and 5% (45 cases); Young's modulus 18% low and 21% (29 cases); index 1% high and 3% (34 cases); dielectric constant κ 3% low and 37% (76 cases); Tauc gap 13% low and 23% (31 cases, and 1 with no value). Over amorphous materials of all sorts, they were 1% high and 2% for 50 bond lengths, and 1% high and 13% for 53 coordination numbers. No formation energy or thermal conductivity was compared. Those cases had ε∞ from VASP's finite field at one k-point, so the index and κ with our DFT code's ε∞ haven't been compared with measurements.", "properties": {"density": {"bar": "met", "least_change_taken_as_resolved": "12%"}, "Young's modulus": {"bar": "missed, with an error in a change of 21% (23% among films), against a bar of 11% and 64% for predicting no change", "least_change_taken_as_resolved": "26%"}, "refractive index": {"bar": "missed, with an error in a change of 4.1% among films, against a bar of 3.5% and 19% for predicting no change", "least_change_taken_as_resolved": "7%"}, "dielectric constant κ": {"bar": "missed, with an error in a change of 37% (45% among films), against a bar of 15% and 90% for predicting no change", "least_change_taken_as_resolved": "57%"}, "mean bond length": {"bar": "missed, with an error in a change of 2.7% among films, against a bar of 2% and 22% for predicting no change", "least_change_taken_as_resolved": "4%"}, "mean coordination number": {"bar": "missed, with an error in a change of 13% (15% among films), against a bar of 10% and 69% for predicting no change", "least_change_taken_as_resolved": "17%"}}}, "atoms_in_the_cell": {"Al": 3, "In": 21, "O": 60, "Si": 6, "Zn": 12}, "density_g_per_cm3": 5.703, "youngs_modulus_gpa": 95.795, "mean_coordination": 4.881, "mean_bond_length_angstrom": 2.037, "formation_energy_ev_per_atom": -2.05, "static_dielectric_constant": 12.949, "refractive_index": 2.002, "bulk_modulus_gpa": 101.234, "shear_modulus_gpa": 35.684, "electronic_dielectric_constant": 3.849, "hse06_gap_between_levels_at_gamma_ev": 2.691, "failures": [], "structure_from_the_learned_potential": {"cubic_cell_side_angstrom": 10.875, "positions_angstrom": {"Al": [[4.776, 0.983, 9.026], [5.351, 8.109, 6.263], [2.709, 10.113, 2.449]], "In": [[3.053, 9.28, 8.071], [7.997, 1.941, 8.246], [6.532, 6.132, 1.052], [10.849, 10.607, 8.654], [5.05, 9.069, 0.385], [1.414, 3.741, 4.042], [1.466, 5.061, 10.532], [8.742, 9.996, 5.591], [4.825, 6.059, 9.171], [5.624, 0.651, 6.027], [4.072, 5.682, 4.307], [7.162, 5.502, 4.284], [0.422, 1.88, 1.05], [8.471, 10.813, 0.507], [6.464, 2.784, 0.231], [8.04, 2.104, 3.382], [7.234, 9.622, 8.653], [2.392, 5.83, 7.342], [8.263, 6.733, 7.602], [1.987, 2.132, 8.942], [10.12, 6.65, 4.867]], "O": [[8.207, 4.124, 3.076], [6.549, 8.066, 2.106], [9.555, 5.371, 8.916], [4.975, 10.436, 8.019], [0.344, 5.547, 3.419], [4.366, 4.606, 7.632], [6.648, 5.41, 7.966], [9.472, 8.186, 6.294], [0.901, 2.145, 5.487], [3.388, 3.82, 3.336], [10.398, 0.11, 6.61], [0.38, 6.095, 6.708], [3.805, 1.606, 5.376], [10.209, 0.2, 1.59], [8.876, 0.186, 9.275], [0.916, 8.792, 8.919], [8.217, 3.33, 9.923], [1.671, 8.91, 1.691], [9.274, 1.213, 4.75], [6.459, 2.804, 7.082], [5.571, 5.357, 2.724], [7.738, 1.664, 1.405], [2.38, 2.871, 0.232], [2.604, 4.666, 5.624], [2.432, 0.896, 1.876], [5.438, 4.595, 10.858], [2.711, 6.279, 9.333], [3.396, 8.905, 10.087], [5.84, 7.322, 10.389], [3.846, 0.74, 10.499], [2.679, 5.678, 1.251], [2.257, 10.079, 4.191], [4.372, 9.696, 2.228], [0.04, 2.908, 2.751], [8.602, 5.545, 5.855], [7.942, 9.577, 3.737], [6.252, 1.542, 4.205], [5.644, 4.534, 5.416], [0.404, 6.853, 0.363], [3.845, 2.174, 8.181], [4.709, 2.358, 1.537], [5.587, 7.126, 4.793], [7.497, 0.163, 6.93], [6.746, 9.984, 10.636], [1.332, 4.067, 8.501], [0.474, 1.252, 9.955], [8.492, 5.68, 0.442], [9.039, 8.694, 1.436], [10.485, 4.042, 0.25], [1.783, 8.563, 6.286], [6.332, 1.538, 9.503], [0.253, 8.422, 4.044], [2.682, 7.362, 4.002], [1.964, 0.241, 7.687], [4.077, 7.464, 7.334], [5.042, 9.612, 5.38], [8.534, 6.949, 3.379], [9.703, 2.653, 7.078], [8.799, 8.146, 9.101], [6.814, 8.229, 7.176]], "Si": [[10.3, 1.617, 5.948], [8.045, 8.338, 2.703], [9.16, 4.583, 10.274], [3.398, 1.704, 0.823], [5.889, 4.315, 7.026], [1.78, 8.562, 4.674]], "Zn": [[4.656, 2.391, 3.683], [3.5, 3.126, 6.517], [9.538, 7.443, 10.688], [4.097, 4.459, 1.537], [10.507, 4.417, 7.492], [1.775, 8.105, 10.633], [1.518, 6.822, 2.277], [5.375, 8.863, 3.636], [10.761, 9.381, 2.266], [9.903, 4.57, 2.268], [2.207, 0.536, 5.75], [0.166, 7.955, 7.393]]}}, "structure_relaxed_by_dft": {"cubic_cell_side_angstrom": 10.865, "positions_angstrom": {"Al": [[4.771, 0.978, 9.013], [5.346, 8.099, 6.26], [2.695, 10.114, 2.446]], "In": [[3.052, 9.268, 8.071], [7.99, 1.93, 8.237], [6.526, 6.128, 1.042], [10.844, 10.599, 8.662], [5.05, 9.074, 0.386], [1.406, 3.749, 4.041], [1.471, 5.053, 10.524], [8.748, 9.982, 5.586], [4.821, 6.065, 9.156], [5.63, 0.652, 6.002], [4.061, 5.671, 4.294], [7.15, 5.488, 4.276], [0.407, 1.887, 1.064], [8.468, 10.794, 0.512], [6.465, 2.789, 0.231], [8.061, 2.096, 3.365], [7.229, 9.609, 8.645], [2.386, 5.821, 7.336], [8.26, 6.719, 7.592], [1.987, 2.133, 8.938], [10.111, 6.643, 4.867]], "O": [[8.182, 4.123, 3.049], [6.535, 8.063, 2.103], [9.559, 5.375, 8.903], [4.973, 10.413, 8.02], [0.339, 5.554, 3.414], [4.356, 4.599, 7.628], [6.644, 5.403, 7.96], [9.462, 8.167, 6.289], [0.91, 2.146, 5.489], [3.373, 3.809, 3.325], [10.398, 0.102, 6.612], [0.379, 6.087, 6.698], [3.809, 1.599, 5.354], [10.185, 0.214, 1.624], [8.876, 0.191, 9.275], [0.916, 8.783, 8.92], [8.209, 3.332, 9.9], [1.654, 8.913, 1.693], [9.273, 1.206, 4.749], [6.459, 2.795, 7.071], [5.561, 5.359, 2.714], [7.738, 1.665, 1.39], [2.388, 2.886, 0.226], [2.595, 4.669, 5.612], [2.422, 0.909, 1.876], [5.427, 4.594, 10.835], [2.704, 6.276, 9.329], [3.396, 8.905, 10.084], [5.84, 7.328, 10.372], [3.836, 0.745, 10.484], [2.663, 5.673, 1.262], [2.252, 10.076, 4.19], [4.359, 9.698, 2.227], [0.022, 2.915, 2.764], [8.597, 5.517, 5.844], [7.959, 9.577, 3.724], [6.267, 1.543, 4.189], [5.627, 4.525, 5.409], [0.401, 6.834, 0.37], [3.842, 2.168, 8.16], [4.714, 2.353, 1.534], [5.581, 7.112, 4.792], [7.493, 0.153, 6.924], [6.749, 9.971, 10.629], [1.329, 4.062, 8.494], [0.481, 1.249, 9.969], [8.486, 5.674, 0.442], [9.034, 8.681, 1.428], [10.479, 4.035, 0.25], [1.792, 8.55, 6.297], [6.324, 1.536, 9.493], [0.253, 8.418, 4.059], [2.687, 7.361, 3.999], [1.962, 0.245, 7.695], [4.079, 7.45, 7.337], [5.033, 9.601, 5.377], [8.521, 6.943, 3.382], [9.699, 2.643, 7.078], [8.801, 8.146, 9.082], [6.811, 8.208, 7.171]], "Si": [[10.301, 1.609, 5.946], [8.034, 8.332, 2.696], [9.158, 4.581, 10.26], [3.394, 1.711, 0.823], [5.88, 4.307, 7.022], [1.786, 8.556, 4.682]], "Zn": [[4.66, 2.387, 3.665], [3.491, 3.119, 6.495], [9.539, 7.445, 10.675], [4.086, 4.455, 1.526], [10.496, 4.405, 7.473], [1.778, 8.085, 10.623], [1.498, 6.833, 2.271], [5.342, 8.833, 3.63], [10.734, 9.381, 2.296], [9.882, 4.592, 2.256], [2.218, 0.534, 5.755], [0.154, 7.939, 7.408]]}}, "run_times": ["r²SCAN response to a field in our DFT code, 4 runs (101 to 102 atoms): 26 to 31 s each on one H100."]}